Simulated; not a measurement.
{"formula": "CuIn3", "space_group": "P2_1/m", "property": "relaxed structure and formation energy", "method": {"name": "r²SCAN", "program": "dft", "known_error": "On alloys and other crystals with few anions or none in our tests, it missed measured formation enthalpies by 0.05 eV per atom and volumes by 1.5% on average. Its competing phases and elements may have used any of our builds. Put on one zero, their energies agreed within 0.13 meV per atom in nine of ten, but about one magnetic run in fifty ended in another state."}, "notes": ["The hull is built from a list of measured and predicted phases of these elements, in the same method. Most of those were relaxed by a learned potential and then loosely by DFT, which in a few left the potential's cell as it was.", "In our tests the cohesive energies of 22 transition metals missed by 0.4 eV per atom on average, and a compound carries its elements' errors in proportion.", "The states at the Fermi level are averaged over about 0.1 eV.", "A label such as In1 counts that element's sites, in the structure's order.", "The formation energy is relative to fcc Cu and tetragonal In."], "caution": "Some of these results are doubtful; see the notes after them.", "structure": {"cell": {"a": 4.27, "b": 7.928, "c": 5.495, "beta": 111.97}, "sites": [["Cu", "2e", 0.2168, 0.25, 0.4407], ["In", "2e", 0.9485, 0.25, 0.8891], ["In", "4f", 0.3558, 0.5483, 0.7109]], "relaxed_in": "r²SCAN", "before_relaxation": {"source": "a calculated one from the Alexandria database", "space_group": "P2_1/m", "cell": {"a": 4.313, "b": 7.964, "c": 5.66, "beta": 111.65}, "sites": [["Cu", "2e", 0.2214, 0.25, 0.4384], ["In", "2e", 0.944, 0.25, 0.8884], ["In", "4f", 0.3545, 0.5485, 0.7125]]}}, "values": {"formation_energy_eV_per_atom": 0.017, "energy_above_hull_meV_per_atom": 75, "cohesive_energy_eV_per_atom": 2.76, "band_gap_eV": 0.0, "states_at_fermi_level_per_eV_per_atom": 0.39, "unenhanced_sommerfeld_coefficient_mJ_per_K2_per_mol_of_atoms": 0.91, "density_g_per_cm3": 7.86, "volume_Å3_per_atom": 21.56, "magnetic_order": "none", "dimensions_of_bonding": 3, "is_polar": false, "nearest_neighbours_Å": {"Cu–In": 2.74}, "neighbours": {"Cu": "9 In at 2.74 to 3.17 Å", "In1": "3 Cu (1 at 2.81, 1 at 3.08 and 1 at 3.17 Å) and 10 In at 3.29 to 3.45 Å", "In2": "3 Cu (1 at 2.74 and 2 at 2.78 Å) and 9 In at 3.04 to 3.45 Å"}, "lowest_mixture_of_other_formulas": [{"formula": "CuIn2", "space_group": "Fm-3m", "share_of_atoms": 0.75, "formation_energy_eV_per_atom": -0.078, "structure_is_by_analogy": true}, {"formula": "In", "share_of_atoms": 0.25}], "energy_above_that_mixture_meV_per_atom": 75}, "notes_on_the_results": {"notes": ["DFT reaches this structure both by itself and after a learned potential has taken the relaxation's first steps. No distortion of lower symmetry was looked for, except any that an order of spins or orbitals brings, so the crystal may be unstable against one.", "Learned potentials relaxed some other structures of this formula and put them higher, and DFT didn't calculate them, so one may still be lower.", "No moments survive from a start with parallel spins."]}, "run_times": {"relaxation_and_ground_state": ["The learned potential PET-MAD, first guess at the structure, which DFT may not use (8 atoms): 13 s on 4 vCPUs (Intel Xeon).", "r²SCAN single point, 5 runs (8 atoms): from 13 s (60 k-points, spin-polarised) to 20 s (180 k-points, spin-polarised, light settings) on 4 vCPUs (AMD EPYC), summing to 73 s.", "r²SCAN single point, 3 runs (8 atoms): from 8 s (224 k-points, spin-polarised, light settings) to 14 s (504 k-points) on 16 vCPUs (AMD EPYC), summing to 35 s.", "r²SCAN relaxation, 6 runs (8 atoms): from 10 s (210 k-points, 2 steps) to 49 s (504 k-points, 16 steps) on 16 vCPUs (AMD EPYC), summing to 3.1 min.", "r²SCAN relaxation (8 atoms, 90 k-points, 5 steps): 20 s on 4 vCPUs (AMD EPYC).", "r²SCAN single point with band energies (8 atoms, 280 k-points, bands at 368 k-points): 14 s on 16 vCPUs (AMD EPYC).", "Together these used 69 vCPU-minutes."]}}